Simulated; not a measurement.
{"subject": "Diffusion of one Ru adatom on bare InAs(110)", "series": ["Adatoms on bare InAs(110), in which the adatom changes", "Ru adatoms on bare faces of compounds and semiconductors, in which the substrate changes"], "substrate": "The cell has In₃₀As₃₀ and one adatom, in 12.90 × 12.16 Å at 90°, and is 24.6 Å high. The slab was cut from the bulk crystal, with 5 atomic layers and a bare, relaxed back. The lowest 2 are held. Its lattice constants are r²SCAN+rVV10's. The clean slab was relaxed in each semilocal method, also from one random shake, which found nothing lower by over 0.02 eV.", "method": {"r²SCAN+rVV10": "Plane-wave PAW in the DFT code, with a cutoff of 450 eV (the middle of a smooth one), 2 × 2 k-points shifted off Γ, Gaussian smearing of 0.01 eV extrapolated to zero, and a dipole correction. Spin is collinear, with a free moment. Each site and saddle is converged to 0.03 eV/Å on DFT's own forces, and each saddle's DFT curvature along its path is negative or nearly zero, unless a doubt says otherwise. Forces had an SCF tolerance of 1e-6 eV an atom, which is looser than the default. Each energy had the default, and the program's search for lower electronic states.", "rev-vdW-DF2": "Converged in the same way in the same cell, with a cutoff of 420 eV. It had a search of its own, from r²SCAN+rVV10's paths. Its search took in a site that another search had found, and that proved lower in this method.", "PBEsol": "Converged in the same way in the same cell, with a cutoff of 420 eV. r²SCAN+rVV10's points didn't give its barriers, so it had a search of its own, from those paths.", "HSE06+D3(BJ)": "Single points on r²SCAN+rVV10's structures, at 420 eV, with the search for lower electronic states. D3 has its published weights, under which its coefficients can jump along a path, so the barriers are HSE06's without it. Only each route's highest saddle was repeated.", "search": "The learned potential PET-MAD-S v1.6.0 and then PET-OMat-S v1.0.0, corrected to this case's 80 r²SCAN+rVV10 points, proposed the structures. From 16 unlike places it found 2 sites and traced 2 paths between sites. Exchange with the surface's atoms isn't covered. Every energy here is DFT's, but which sites a saddle joins, and the stability of each point in other directions, rest on that corrected potential. One more round let routes stop at minima beneath the surface that lie above the lowest site, and gave no clearly lower route on the corrected potential.", "left_out": "The energies have no zero-point or thermal part, and no spin–orbit coupling. The cell is neutral, and the surface has no defects but those named."}, "known_errors": ["Against 87 measured barriers on flat faces, mostly of metals, r²SCAN+rVV10's median error is 26% (0.08 eV), more often too high than too low, which misses our mark of 20%. Between cases that share an adatom or a substrate and differ by over 0.1 eV, it has the right order in 169 of 186 pairs, with a mean error of 47% of the mean difference. The measurements have errors too, and those of different laboratories sometimes differ severalfold. Only 9 of them aren't on metals (Ge(001), Si(001), TiO2(110), graphene), and there the median error is 31% (0.09 eV), or 26% in PBEsol.", "Against 26 measured adsorption energies of metal atoms, nearly all on metals, r²SCAN+rVV10's median error is 26% (0.53 eV; always guessing the measured median gives 15%), and it binds too strongly in 21. That misses our mark of 10%.", "A harder search from other starts, begun on another potential, was made for 19 random cases of this sort (4 slower ones, on the less symmetric faces above all, had not ended, and may do worse). It changed 1 of 18 barriers by over 0.03 eV (+0.12 eV), and 3 more had a value in only one of the searches. Rearranged structures are only met by chance, and it met one over 0.1 eV below the usual search's lowest in 4 of those cases. In one its lowest site was 0.1 eV (3%) lower.", "Thicker or wider slabs of this sort weren't tried with an adatom."], "meanings": "An adsorption energy is from the clean slab and the free atom, and is negative where the atom binds. A barrier for hopping is the highest saddle on the lowest route that was found from the adatom's lowest site to a copy of it, less that site's energy. A structure counts as rearranged, and not as a site, if an atom of the slab has left its place, or if the adatom lies over 2 Å below where it would touch the slab from above (by covalent radii).", "doubts": ["Some of these results are doubtful; see the notes after them."], "energies_eV": {"barrier for hopping, in the easiest direction": {"r²SCAN+rVV10": 0.875, "rev-vdW-DF2": 0.876, "PBEsol": 1.2, "HSE06": 0.685}, "adsorption energy": {"r²SCAN+rVV10": -3.074, "rev-vdW-DF2": -3.673, "PBEsol": -4.008, "HSE06+D3(BJ)": -2.746}, "adsorption energy in the rearranged structure": {"r²SCAN+rVV10": -4.089}}, "not_found": ["r²SCAN+rVV10 has no barrier for hopping in any other direction, as the paths that were tried lead down into a rearranged structure.", "rev-vdW-DF2 has no barrier for hopping in any other direction, as the paths that were tried lead down into a rearranged structure.", "PBEsol has no barrier for hopping in any other direction, as the paths that were tried lead down into a rearranged structure."], "agreement_between_methods": ["The barrier for hopping spans 0.515 eV among these 4 methods, or 57% of their mean size.", "The adsorption energy spans 1.262 eV among these 4 methods, or 37% of their mean size.", "They agree on the sign of each energy that more than one of them gives."], "routes_in_r²SCAN+rVV10": {"barrier for hopping, in the easiest direction": "The route runs along the [1-10] chains. On the corrected potential the route has 2 moves, of 2.9 and 2.9 Å, and advances by (4.3, 0.0) Å."}, "sites_and_saddles_in_r²SCAN+rVV10": {"lowest site": {"nearest_neighbours_A": "1 As at 2.27, 2 In at 2.65", "height_over_the_clean_slab's_outermost_atom_A": 1.0, "most_displaced_atom_of_the_slab": "As, by 0.51 Å", "adatom's_Bader_charge_e": -0.15, "adatom's_Hirshfeld_moment_muB": 1.66, "cell's_moment_muB": 2.0, "highest_filled_and_lowest_empty_level_at_the_sampled_k_points_from_the_vacuum_eV": {"r²SCAN+rVV10": [-4.96, -3.83], "HSE06+D3(BJ)": [-5.27, -3.48]}, "atoms_around_the_adatom_A": "Ru 0.00 0.00 0.00; As 0.00 2.13 -0.79; In 2.17 0.19 -1.50; In -2.18 0.19 -1.50; As 2.16 -1.58 -3.44; As -2.16 -1.58 -3.44"}, "saddle of the hop in the easiest direction": {"energy_over_the_lowest_site_eV": 0.875, "nearest_neighbours_A": "1 As at 2.30, 1 In at 2.55", "height_over_the_clean_slab's_outermost_atom_A": 1.61, "most_displaced_atom_of_the_slab": "In, by 0.39 Å", "adatom's_Bader_charge_e": -0.02, "adatom's_Hirshfeld_moment_muB": 1.82, "cell's_moment_muB": 2.0, "highest_filled_and_lowest_empty_level_at_the_sampled_k_points_from_the_vacuum_eV": {"r²SCAN+rVV10": [-4.41, -3.46], "HSE06+D3(BJ)": [-4.79, -3.27]}, "adatom's_rough_share_of_the_motion_along_the_path": 0.9, "atoms_around_the_adatom_A": "Ru 0.00 0.00 0.00; As -1.41 0.81 -1.62; In 1.04 -0.92 -2.14; As 3.07 0.68 -1.61; In -3.49 -0.64 -2.26; In -1.11 1.99 -3.99"}, "other site 1": {"energy_over_the_lowest_site_eV": 0.088, "nearest_neighbours_A": "1 As at 2.39, 1 As at 2.40, 1 In at 2.44", "height_over_the_clean_slab's_outermost_atom_A": 0.61, "most_displaced_atom_of_the_slab": "In, by 0.52 Å", "adatom's_Bader_charge_e": 0.0, "adatom's_Hirshfeld_moment_muB": 1.68, "cell's_moment_muB": 2.0, "highest_filled_and_lowest_empty_level_at_the_sampled_k_points_from_the_vacuum_eV": {"r²SCAN+rVV10": [-4.74, -3.78]}, "atoms_around_the_adatom_A": "Ru 0.00 0.00 0.00; As 2.34 0.03 -0.47; As -2.35 -0.01 -0.49; In -0.04 -2.05 -1.32; In 2.17 1.05 -2.90; In -2.20 1.05 -2.91; As -0.01 2.55 -3.01"}, "rearranged structure": {"energy_over_the_lowest_site_eV": -1.014, "place": "beneath the surface", "nearest_neighbours_A": "1 As at 2.35, 1 In at 2.66, 2 In at 2.82, 1 As at 2.92, 2 In at 2.97", "height_over_the_clean_slab's_outermost_atom_A": -2.54, "most_displaced_atom_of_the_slab": "In, by 0.35 Å", "adatom's_Bader_charge_e": -0.25, "adatom's_Hirshfeld_moment_muB": 1.39, "cell's_moment_muB": 2.0, "highest_filled_and_lowest_empty_level_at_the_sampled_k_points_from_the_vacuum_eV": {"r²SCAN+rVV10": [-5.0, -4.16]}, "atoms_around_the_adatom_A": "Ru 0.00 0.00 0.00; As 0.00 1.13 -2.06; In 0.00 2.61 0.55; In 2.20 -0.01 1.77; In -2.20 -0.01 1.77; As 0.00 1.01 2.75; In 2.16 -0.53 -1.97; In -2.16 -0.53 -1.98; As 2.13 -2.10 0.16; As -2.13 -2.09 0.16; In 0.00 -3.66 0.24"}}, "in_the_other_searches": {"rev-vdW-DF2": {"lowest site": {"nearest_neighbours_A": "2 As at 2.31, 1 In at 2.45", "size_of_the_adatom's_moment_muB": 0.0}, "saddle of the easiest hop": {"nearest_neighbours_A": "1 As at 2.22, 1 In at 2.52, 1 In at 2.79", "size_of_the_adatom's_moment_muB": 0.0}}, "PBEsol": {"lowest site": {"nearest_neighbours_A": "2 As at 2.29, 1 In at 2.43", "size_of_the_adatom's_moment_muB": 0.0}, "saddle of the easiest hop": {"nearest_neighbours_A": "1 As at 2.25, 1 In at 2.53", "size_of_the_adatom's_moment_muB": 1.64}}}, "clean_surface": {"band_edges_on_a_Γ_centred_2x2_mesh_from_the_vacuum_eV": {"r²SCAN+rVV10": [-5.1, -4.14], "HSE06+D3(BJ)": [-5.23, -3.97]}, "the_same_at_the_k_points_of_the_adatom's_runs,_which_can_miss_the_edges": {"r²SCAN+rVV10": [-5.4, -3.71], "HSE06+D3(BJ)": [-5.54, -3.54]}}, "free_atom": {"moment_muB": {"r²SCAN+rVV10": 4.0, "rev-vdW-DF2": 4.0, "PBEsol": 4.0, "HSE06+D3(BJ)": 4.0}}, "notes_on_the_results": {"doubts": ["The search met a structure in which the atom has gone beneath the surface, or displaced or reacted with its atoms, and which is 1.01 eV lower in r²SCAN+rVV10, 0.99 eV lower in rev-vdW-DF2 and 1.36 eV lower in PBEsol. So any barriers are those of a metastable adatom, and the barrier to that structure, which wasn't calculated, may be lower.", "In r²SCAN+rVV10, rev-vdW-DF2 and PBEsol a path between sites that is lower than the hop leads down into a rearranged structure, on the corrected potential. It wasn't counted as a hop, so the atom may well sink or react before it hops, and no rates are given.", "In PBEsol the spin differs between a site and its saddle. The barrier assumes that it changes freely, and a crossing of the two states elsewhere on the path could lie higher.", "The methods give the adatom unlike spins at its lowest site, with 1.7 μB in r²SCAN+rVV10, 0.0 μB in rev-vdW-DF2, 0.0 μB in PBEsol and 1.7 μB in HSE06+D3(BJ)."]}, "run_times": ["r²SCAN+rVV10 relaxation of a clean slab (60 atoms): 108 s on 16 vCPUs (AMD EPYC).", "search for sites and paths on the learned potential PET-MAD-S v1.6.0 (61 atoms): 399 s on 8 vCPUs (AMD EPYC).", "r²SCAN+rVV10 single points that steer the search in the DFT code, 16 runs (61 atoms): 152 to 1,268 s each on 16 vCPUs (AMD EPYC, Intel Xeon).", "search for sites and paths on the learned potential PET-OMat-S v1.0.0, corrected to the DFT points so far, 17 runs (61 atoms): 79 to 1,293 s each on 8 vCPUs (AMD EPYC, Intel Xeon).", "r²SCAN+rVV10 points that settle a minimum, and its search for lower states, in the DFT code, 4 runs (61 atoms): 501 to 1,203 s each on 16 vCPUs (AMD EPYC).", "r²SCAN+rVV10 points that settle a saddle, and its search for lower states, in the DFT code, 5 runs (61 atoms): 489 to 1,460 s each on 16 vCPUs (AMD EPYC, Intel Xeon).", "r²SCAN+rVV10 single point of a clean slab, with the search for lower states, in the DFT code (60 atoms): 151 s on 16 vCPUs (AMD EPYC).", "r²SCAN+rVV10 states of a free atom in the DFT code (1 atoms): 40 s on 8 vCPUs (AMD EPYC).", "r²SCAN+rVV10 single point of a clean slab, for its band edges, in the DFT code (60 atoms): 16 s on one H200.", "r²SCAN+rVV10 single points for the adatom's vibrations in the DFT code, 2 runs (61 atoms): 544 to 902 s each on 16 vCPUs (Intel Xeon).", "rev-vdW-DF2 relaxation of a clean slab, 2 runs (60 atoms): 60 to 90 s each on 16 vCPUs (AMD EPYC).", "rev-vdW-DF2 single point of a clean slab, with the search for lower states, in the DFT code (60 atoms): 99 s on 16 vCPUs (AMD EPYC).", "rev-vdW-DF2 states of a free atom in the DFT code (1 atoms): 24 s on 8 vCPUs (AMD EPYC).", "rev-vdW-DF2 points that settle a saddle, and its search for lower states, in the DFT code (61 atoms): 368 s on 16 vCPUs (Intel Xeon).", "rev-vdW-DF2 points that settle a minimum, and its search for lower states, in the DFT code, 2 runs (61 atoms): 297 to 880 s each on 16 vCPUs (AMD EPYC, Intel Xeon).", "PBEsol relaxation of a clean slab, 2 runs (60 atoms): 11 to 75 s each on 16 vCPUs (AMD EPYC).", "PBEsol single point of a clean slab, with the search for lower states, in the DFT code (60 atoms): 97 s on 16 vCPUs (AMD EPYC).", "PBEsol states of a free atom in the DFT code (1 atoms): 14 s on 8 vCPUs (AMD EPYC).", "PBEsol points that settle a saddle, and its search for lower states, in the DFT code (61 atoms): 564 s on 16 vCPUs (Intel Xeon).", "PBEsol points that settle a minimum, and its search for lower states, in the DFT code, 5 runs (61 atoms): 207 to 791 s each on 16 vCPUs (AMD EPYC).", "PBEsol single points that steer the search in the DFT code, 8 runs (61 atoms): 84 to 219 s each on 16 vCPUs (AMD EPYC, Intel Xeon).", "HSE06+D3(BJ) single point of a clean slab, with the search for lower states, in the DFT code (60 atoms): 39 s on one H200.", "HSE06+D3(BJ) states of a free atom in the DFT code (1 atoms): 29 s on 8 vCPUs (AMD EPYC).", "HSE06+D3(BJ) single point of a clean slab, for its band edges, in the DFT code (60 atoms): 11 s on one H200.", "HSE06+D3(BJ) single points, with the search for lower states, in the DFT code (61 atoms): 113 s on one H200.", "r²SCAN+rVV10 points that settle a minimum, and its search for lower states, in the DFT code (61 atoms): 41 s on one H100.", "rev-vdW-DF2 points that settle a minimum, and its search for lower states, in the DFT code, 5 runs (61 atoms): 28 to 69 s each on one H100.", "rev-vdW-DF2 single points that steer the search in the DFT code, 6 runs (61 atoms): 16 to 19 s each on one H100.", "rev-vdW-DF2 points that settle a saddle, and its search for lower states, in the DFT code, 2 runs (61 atoms): 38 to 58 s each on one H100."]}